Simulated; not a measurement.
{"formula": "Li4Pd3PtO8", "space_group": "C2/m", "property": "electric field gradients and quadrupole couplings", "method": {"name": "r²SCAN", "program": "dft", "known_error": "In our tests on 74 crystals, 83 quadrupole couplings of various elements lay typically 10% from the measured ones, and within 25% four times in five, though small ones can be far off."}, "notes": ["The gradients are for atoms at rest. Vzz is the tensor's principal value of largest size. A coupling is the size of eQVzz/h, for the isotope's tabulated quadrupole moment Q (Stone, IAEA, INDC(NDS)-0833, 2021). A site's number counts its element's sites in the structure's order.", "Spin–orbit coupling is left out, which can move the gradients at and beside Pt. In our tests it moved some heavy elements' by next to nothing, and Bi's in Bi₂Se₃ by over half.", "The remaining notes are on the crystal's structure and ground state.", "In our tests on compounds of Rh, Ir, Pd, Pt or Au with oxygen or a halogen, the gap in r²SCAN was typically 30 to 50% narrower than HSE06's, which may itself be too wide."], "caution": "Some of these results are doubtful; see the notes after them.", "structure": {"cell": {"a": 10.857, "b": 5.866, "c": 5.551, "beta": 111.83}, "sites": [["Li", "2a", 0, 0, 0], ["Li", "2b", 0, 0.5, 0], ["Li", "4f", 0.25, 0.25, 0.5], ["Pd", "2c", 0, 0, 0.5], ["Pd", "4e", 0.25, 0.25, 0], ["Pt", "2d", 0, 0.5, 0.5], ["O", "4i", 0.1956, 0, 0.7315], ["O", "4i", 0.3053, 0, 0.2723], ["O", "8j", 0.0466, 0.2486, 0.2972]], "relaxed_in": "r²SCAN", "starting_structure": "a calculated one from the Alexandria database"}, "values": {"sites": {"Li1": {"Vzz_1e21_V_per_m2": 0.25, "asymmetry": 0.65, "Vzz_axis": "at 90° to its shortest bond (to O)", "isotope": "7Li", "quadrupole_coupling_size_MHz": 0.24, "highest_NQR_line_MHz": 0.128}, "Li2": {"Vzz_1e21_V_per_m2": 0.24, "asymmetry": 0.78, "Vzz_axis": "along a", "isotope": "7Li", "quadrupole_coupling_size_MHz": 0.229, "highest_NQR_line_MHz": 0.126}, "Li3": {"Vzz_1e21_V_per_m2": -0.188, "asymmetry": 0.39, "Vzz_axis": "towards a neighbouring O", "isotope": "7Li", "quadrupole_coupling_size_MHz": 0.182, "highest_NQR_line_MHz": 0.093}, "Pd1": {"Vzz_1e21_V_per_m2": null}, "Pd2": {"Vzz_1e21_V_per_m2": null}, "Pt": {"Vzz_1e21_V_per_m2": null}, "O1": {"Vzz_1e21_V_per_m2": 7.06, "asymmetry": 0.96, "isotope": "17O", "quadrupole_coupling_size_MHz": 4.37, "highest_NQR_line_MHz": 1.16}, "O2": {"Vzz_1e21_V_per_m2": 7.52, "asymmetry": 0.88, "isotope": "17O", "quadrupole_coupling_size_MHz": 4.66, "highest_NQR_line_MHz": 1.26}, "O3": {"Vzz_1e21_V_per_m2": -13.8, "asymmetry": 0.17, "isotope": "17O", "quadrupole_coupling_size_MHz": 8.56, "highest_NQR_line_MHz": 2.55}}}, "ground_state": {"method": "r²SCAN", "program": "dft", "energy_above_hull_meV_per_atom": 76, "magnetic_order": "none"}, "notes_on_the_results": {"notes": ["In 10²¹ V/m², Vzz comes out as −2.9 (asymmetry 1.00) at Pd1, −12.9 (asymmetry 0.06) at Pd2 and −3.49 (asymmetry 0.97) at Pt. That isn't given as a value, since it's what is left of large parts that cancel, on which our codes have disagreed.", "Where the asymmetry is near 1, Vzz's sign and axis say little."]}, "run_times": {"this_property": ["r²SCAN single point with electric field gradients (16 atoms, 216 k-points): 27 s on 4 vCPUs (Intel Xeon)."]}}